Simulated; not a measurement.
{"formula": "WO3", "space_group": "Pm-3m", "property": "infrared spectrum", "method": {"name": "r²SCAN, from the harmonic vibrations at Γ and the Born charges", "program": "dft", "known_error": "In our tests of r²SCAN on 200 measured infrared and Raman lines of 41 crystals, half of the frequencies were within 1.6% and nine in ten within 7%, soft ones worst, but no intensity was compared with a measurement."}, "notes": ["By symmetry, the optical modes are 2T1u, seen in infrared spectra alone; and T2u, seen in neither.", "The lines are at their harmonic, transverse frequencies, and a negative one is imaginary. Stability away from Γ wasn't calculated. Intensities are areas, averaged over directions and for a mole of the formula as it's written. A relative one has the largest as 100, and is null where symmetry forbids the line. Only the main shares of the kinetic energy are given. A line with no motion named may still stretch bonds.", "The values leave out spin–orbit coupling.", "The remaining notes are on the crystal's structure and ground state.", "With spin–orbit coupling a gap in r²SCAN is usually too narrow, so it needn't be nearer the real one than the gap without."], "caution": "Some of these results are doubtful; see the notes after them.", "structure": {"cell": {"a": 3.796}, "sites": [["W", "1a", 0, 0, 0], ["O", "3d", 0.5, 0, 0]], "relaxed_in": "r²SCAN", "starting_structure": "a calculated one from the Materials Project"}, "values": {"infrared_active_lines": 2, "strongest_line_cm-1": null, "as_calculated_for_the_unstable_structure": {"strongest_line_cm-1": null, "its_intensity_km_per_mol": null, "total_intensity_km_per_mol": 19915, "highest_polar_longitudinal_frequency_cm-1": 929, "lines": [{"frequency_cm-1": -306, "symmetry": "T1u", "relative_intensity": 100, "raman_active": false, "kinetic_energy": "O 79%, W 21%", "motion": "stretches W–O"}, {"frequency_cm-1": 234, "symmetry": "T2u", "relative_intensity": null, "raman_active": false, "kinetic_energy": "O 100%"}, {"frequency_cm-1": 575, "symmetry": "T1u", "relative_intensity": 39, "raman_active": false, "kinetic_energy": "O 100%", "motion": "stretches W–O"}]}}, "ground_state": {"method": "r²SCAN", "program": "dft", "energy_above_hull_meV_per_atom": 45, "magnetic_order": "none"}, "notes_on_the_results": {"notes": ["The mode at 306i cm⁻¹ would give the strongest line if its frequency were real. No line or strength counts as a value, since the structure is unstable.", "The Born charges, as means over directions and each element's atoms, are 12.82 for W and −4.27 for O.", "An imaginary frequency means that in r²SCAN the crystal would distort along that vibration. Moving the atoms along the vibration at 306i cm⁻¹ would lower the space group to P4mm, R3m or Amm2, or further, depending on how its components are combined.", "The remaining notes are on the crystal's structure and ground state.", "The crystal lies 45 meV per atom above another structure of this formula, a measured one (COD 2106293) in space group P-1.", "At its size, the gap in r²SCAN is typically 20 to 40% too narrow, by our tests, and can be under half the real one."]}, "run_times": {"this_property": ["r²SCAN DFPT Γ-point phonons, permittivity and Born charges with their ground state (4 atoms, 256 k-points, 256-point k-mesh for the density and further k-points of its own for the field's response): 15 s on 4 vCPUs (AMD EPYC)."]}}